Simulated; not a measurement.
{"kind": "a ferroelectric domain wall in a random alloy", "material": "PbTi₀.₉₁₇Zr₀.₀₈₃O₃", "phase": "the tetragonal perovskite (P4mm), whose non-polar parent is cubic", "condition": "on its own relaxed lattice", "wall": "180° wall on (100)", "method": "Plane-wave PAW DFT at 0 K, with no applied field and no zero-point energy, in the DFT code, whose builds are named with the runs below. The main method is r²SCAN+rVV10, on whose forces the structures were relaxed. The periodic cell has 180 sites and two walls, and is 35 Å long. It holds one random arrangement (number 1), with the guests spread evenly over the planes, and its lattice is the single domain's, relaxed in the host's shape. The wall's energy is the mean of four walls, from two cells in which the domains have changed places, so that the alloy's local preference for either domain cancels. One wall was then put at four places, 3.9 Å apart, which climbing elastic bands join, with the wall held flat, so that all the rows of atoms in one plane reverse together. A wall that moves row by row meets lower barriers. The learned potential PET-MAD proposed starts and steps. It relaxed 6 shaken copies of each single domain, 11 of each place of the wall and several starting paths for each band, and DFT tried the lowest. A copy of a single domain in which a row had reversed wasn't counted, though in a rich alloy one can be lower. The values in r²SCAN, PBEsol, LDA and HSE06 are single points on the main method's structures, which tend to agree better than separate relaxations would. In one test such points' barriers in the LDA and HSE06 changed by 15 mJ/m² with the cell's length, or about a fifth of a typical 180° wall's. The DFT code's energies are on a shifted 3×3×1 k-mesh, where the relaxations and the images of the bands had 2×2×1, at a cutoff of 540 eV (510 in HSE06). Its search for lower electronic states was on for each of those points, which were closed shells, without spin.", "numerical_checks": "One arrangement in a small cell is only a sample. Along one series of AlScN the wall's energy strayed from a smooth trend by up to about 20%. Barriers hold only for the cell that is named, since in AlN eight lone defects' effects on one changed by 100% of their mean size, on average, in a cell of twice the area.", "series": ["The 180° wall on (100), in PbTiO₃ alloyed with Zr, in arrangement 1, changing the share of its Ti that is replaced", "The 180° wall on (100), in PbTiO₃ with about 8% of its Ti replaced, in arrangement 1, changing the guests"], "lab_check": "No measured barrier or binding energy was found, nor any directly measured wall energy, so those are unchecked. The check on walls' widths was missed. In the main method PbTiO₃'s 90° wall has a width 2ξ of 3.5 Å, against 10 to 15 Å imaged at room temperature (65 to 77% less), and its energy of 70 mJ/m² is 40% above an estimate from those images (both as quoted in arXiv:cond-mat/0109257). Its 180° wall on SrTiO₃'s lattice goes from −90% to +90% in 1.4 cells, against 2 to 3 (arXiv:2209.01912). BaTiO₃'s 90° wall couldn't be compared, since its unstrained tetragonal phase is unstable at 0 K. PbTiO₃'s c/a is 1.086 in the main method and 1.167 in plain r²SCAN, against 1.064 at room temperature (2 and 10% more; doi:10.1107/S2052520616005114). Fe paired with an oxygen vacancy pins walls more than Nb does, as the hardening of PZT suggests (PMC5458888).", "doubts": ["Some of these results are doubtful; see the notes after them."], "wall_energy_mJ_per_m2": {"r²SCAN+rVV10": 193, "r²SCAN": 196, "PBEsol": 179, "LDA": 198, "HSE06": 211}, "mean_barrier_of_the_three_steps_in_both_directions_mJ_per_m2": {"r²SCAN+rVV10": 106, "r²SCAN": 109, "PBEsol": 105, "LDA": 113, "HSE06": 127}, "agreement": "The methods agree on the sign of the wall's energy, and span 15% of the largest value. The methods agree on the sign of the mean barrier to one step of the wall, and span 17% of the largest value.", "frame": "The wall lies in the xy plane, with the domain A above it and B below, and a step moves it upwards, so that B grows. From the non-polar parent, A's cations are shifted against its anions towards +x, and B's towards −x, and at a 90° wall both towards +z as well. A row is a line of atoms along x.", "steps": [{"band": 1, "cations_in_the_rows_that_reverse": {"Ti": 4, "Pb": 4}, "barrier_upwards_and_downwards_eV": {"r²SCAN+rVV10": [0.45, 0.539], "r²SCAN": [0.465, 0.555], "PBEsol": [0.451, 0.529], "LDA": [0.49, 0.579], "HSE06": [0.546, 0.646]}}, {"band": 2, "cations_in_the_rows_that_reverse": {"Ti": 3, "Zr": 1}, "barrier_upwards_and_downwards_eV": {"r²SCAN+rVV10": [0.348, 0.324], "r²SCAN": [0.361, 0.334], "PBEsol": [0.348, 0.325], "LDA": [0.382, 0.343], "HSE06": [0.418, 0.388]}}, {"band": 3, "cations_in_the_rows_that_reverse": {"Pb": 8, "Ti": 4}, "barrier_upwards_and_downwards_eV": {"r²SCAN+rVV10": [0.462, 0.479], "r²SCAN": [0.473, 0.492], "PBEsol": [0.457, 0.473], "LDA": [0.473, 0.505], "HSE06": [0.542, 0.564]}}], "in_r²SCAN+rVV10": {"lattice_Å": {"a": 3.899, "c": 4.195}, "shift_between_the_domains_as_a_share_of_the_pure_host's": 0.973, "wall's_area_in_the_cell_Å2": 65.4, "pure_host's_wall_energy_mJ_per_m2": 222, "bonds_and_charges": {"about": "An ion's neighbours are the counter-ions within 1.27 times the mean of its three shortest bonds.", "in_a_single_domain": {"Pb": {"ions_by_number_of_neighbours": {"8": 32, "9": 4}, "shortest_mean_longest_bond_Å": [2.477, 2.661, 3.192], "least_and_most_Bader_charge": [1.41, 1.43]}, "O": {"least_and_most_Bader_charge": [-1.32, -1.18]}, "Ti": {"ions_by_number_of_neighbours": {"5": 26, "6": 7}, "shortest_mean_longest_bond_Å": [1.754, 1.948, 2.401], "least_and_most_Bader_charge": [2.3, 2.32]}, "Zr": {"ions_by_number_of_neighbours": {"6": 3}, "shortest_mean_longest_bond_Å": [1.958, 2.103, 2.392], "least_and_most_Bader_charge": [2.63, 2.63]}}, "within_2.9_Å_of_the_walls": {"Pb": {"ions_by_number_of_neighbours": {"12": 8}, "shortest_mean_longest_bond_Å": [2.544, 2.84, 3.193], "least_and_most_Bader_charge": [1.43, 1.43]}, "O": {"least_and_most_Bader_charge": [-1.32, -1.2]}, "Ti": {"ions_by_number_of_neighbours": {"5": 6, "6": 8}, "shortest_mean_longest_bond_Å": [1.78, 1.971, 2.387], "least_and_most_Bader_charge": [2.3, 2.34]}, "Zr": {"ions_by_number_of_neighbours": {"6": 2}, "shortest_mean_longest_bond_Å": [2.022, 2.097, 2.318], "least_and_most_Bader_charge": [2.64, 2.64]}}}}, "gap_on_the_k-mesh,_which_misses_Γ,_in_a_single_domain_and_with_the_walls_eV": {"r²SCAN+rVV10": [2.42, 2.44], "HSE06": [3.33, 3.33]}, "structure_in_r²SCAN+rVV10": {"about": "The atoms within 2.9 Å of the plane where the domains were joined, in Å.", "cell": [[8.39, 0.0, 0.0], [0.0, 7.799, 0.0], [-0.016, 0.0, 35.119]], "atoms": ["Ti 1.915 5.867 -1.957", "O 0.133 5.868 -1.929", "O 2.265 0.016 -1.992", "Ti 1.899 1.968 -2.005", "O 0.120 1.969 -1.953", "O 2.265 3.922 -1.993", "Ti 6.137 5.867 -1.982", "O 4.347 5.869 -1.936", "O 6.446 0.016 -1.952", "Ti 6.150 1.968 -1.977", "O 4.362 1.969 -1.940", "O 6.445 3.922 -1.952", "Pb -0.257 0.005 -0.036", "O 2.219 5.869 -0.039", "Pb -0.258 3.926 -0.036", "O 2.233 1.970 -0.123", "Pb 4.037 0.021 -0.157", "O 6.385 5.870 -0.030", "Pb 4.037 3.909 -0.157", "O 6.401 1.970 -0.033", "Ti 2.297 5.868 1.912", "O -0.169 5.869 1.969", "O 1.928 -0.066 1.971", "Zr 2.184 1.968 1.933", "O -0.131 1.969 1.927", "O 1.928 4.003 1.972", "Ti 6.423 5.867 1.932", "O 4.095 5.869 1.953", "O 6.214 0.018 1.946", "Ti 6.389 1.967 1.934", "O 4.207 1.970 1.923", "O 6.214 3.920 1.945"]}, "notes_on_the_results": {"doubts": ["As those two cells relaxed, 4 of their 72 rows moved by over a third of a reversal, so the walls aren't all flat."]}, "run_times": ["r²SCAN+rVV10 relaxation of the unit cell, with starts or steps proposed by the learned potential PET-MAD, and its Berry phases (5 atoms): 31 s on 8 vCPUs (AMD EPYC).", "r²SCAN+rVV10 relaxations and elastic bands of a clean wall in the DFT code, with starts or steps proposed by the learned potential PET-MAD (45 atoms): 1,004 s on 8 vCPUs (AMD EPYC).", "r²SCAN+rVV10 single points, with a search for lower electronic states (45 atoms): 272 s on 8 vCPUs (AMD EPYC).", "r²SCAN+rVV10 relaxations of the alloy's two single domains, in the DFT code, with starts or steps proposed by the learned potential PET-MAD (180 atoms): 608 s on 8 vCPUs (AMD EPYC).", "r²SCAN+rVV10 relaxations of the alloy with the wall at one place, in the DFT code, with starts or steps proposed by the learned potential PET-MAD, 5 runs (180 atoms): 376 to 557 s each on 8 vCPUs (AMD EPYC).", "r²SCAN+rVV10 elastic bands of one step of the wall, in the DFT code, with starts or steps proposed by the learned potential PET-MAD, 3 runs (180 atoms): 921 to 1,825 s each on 16 vCPUs (AMD EPYC).", "r²SCAN+rVV10 elastic band in the DFT code, repeated with more images, with starts or steps proposed by the learned potential PET-MAD (180 atoms): 1,881 s on 16 vCPUs (Intel Xeon).", "r²SCAN+rVV10 single points, with a search for lower electronic states (180 atoms): 3,213 s on 16 vCPUs (AMD EPYC).", "r²SCAN single points, with a search for lower electronic states (180 atoms): 3,145 s on 16 vCPUs (AMD EPYC).", "PBEsol single points, with a search for lower electronic states (180 atoms): 798 s on 16 vCPUs (AMD EPYC).", "LDA single points, with a search for lower electronic states (180 atoms): 2,179 s on 16 vCPUs (Intel Xeon).", "HSE06 single points, with a search for lower electronic states (180 atoms): 485 s on one H100."]}